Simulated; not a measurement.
{"formula": "CaCdPb", "space_group": "P-62m", "property": "Seebeck coefficient against doping and temperature", "of": {"carriers": "holes"}, "method": {"name": "Boltzmann equation at a constant relaxation time, on r²SCAN's bands with spin–orbit coupling", "program": "The DFT code and BoltzTraP2 26.3.1", "known_error": "In our tests on six undoped semimetals at 300 K, it had the wrong sign in four, and missed the measured coefficients by 9 to 177 μV/K. In later tests with the DFT code on ScAs and WSi₂, whose bands overlap by over 1 eV, it had the right signs, and missed their small coefficients by up to 7 μV/K. Our only test on a doped crystal whose bands overlap by over 0.1 eV in r²SCAN was Cu₃SbSe₄, which is really a semiconductor, and there it missed measured coefficients by up to 340 μV/K."}, "notes": ["BoltzTraP2 interpolated the bands from 629 k-points that symmetry leaves distinct, and misses further points near the edges by about 4 meV.", "Each mass is that of one parabolic band with as many holes and the same conductivity or Seebeck coefficient. Those are of the holes alone, and count the undoped crystal's own among them.", "The values without an axis are for grains of all orientations side by side.", "While one sign of carrier conducts, the coefficient depends on how the relaxation time changes with energy, and not on its length. The second set of values has scattering in proportion to the density of states, which in doped crystals missed measurements by more, nearly always falling short, and sometimes had the wrong sign. Among undoped semimetals it had the measured sign in CoSi, NbP, NbAs, TaAs and ScAs, but on r²SCAN's bands not in Fe₂VAl.", "Doping only moves the Fermi level in the static crystal's bands, which is crude at 10²¹ per cm³. Phonon drag and polarons are left out, and whether the crystal can be so doped or so heated isn't calculated.", "The remaining notes are on the crystal's structure and ground state.", "A real form can lie above another if it is made at high pressure or temperature. DFT can also misrank two forms, as r²SCAN puts rutile above anatase, and hcp Co above bcc."], "caution": "Some of these results are doubtful; see the notes after them.", "values": {"net_doping_per_cm3": [1e+18, 1e+19, 1e+20, 1e+21], "seebeck_coefficient_microvolt_per_K": {"300 K": [-28, -28, -31, 2], "600 K": [-49, -49, -51, -14], "900 K": [-59, -59, -60, -27]}, "seebeck_coefficient_with_scattering_by_density_of_states_microvolt_per_K": {"300 K": [-27, -27, -29, 9], "600 K": [-27, -27, -25, 5], "900 K": [-25, -25, -23, -10]}, "seebeck_coefficient_by_axis_microvolt_per_K": {"a": {"300 K": [-31, -31, -35, -3], "600 K": [-53, -54, -57, -32], "900 K": [-64, -65, -67, -51]}, "c": {"300 K": [-21, -21, -21, 9], "600 K": [-38, -37, -35, 10], "900 K": [-47, -47, -44, 8]}}, "conductivity_over_relaxation_time_1e18_per_ohm_m_s": {"300 K": [99, 98, 93, 49], "600 K": [98, 97, 92, 54], "900 K": [98, 97, 93, 61]}, "conductivity_over_relaxation_time_by_axis_1e18_per_ohm_m_s": {"a": {"300 K": [110, 110, 100, 40], "600 K": [100, 100, 98, 46], "900 K": [100, 100, 96, 53]}, "c": {"300 K": [81, 81, 78, 67], "600 K": [85, 85, 82, 70], "900 K": [90, 90, 87, 75]}}, "undoped_seebeck_coefficient_microvolt_per_K": {"300 K": -28, "600 K": -49, "900 K": -59}, "undoped_seebeck_coefficient_with_scattering_by_density_of_states_microvolt_per_K": {"300 K": -27, "600 K": -27, "900 K": -25}, "undoped_seebeck_coefficient_by_axis_microvolt_per_K": {"a": {"300 K": -31, "600 K": -53, "900 K": -64}, "c": {"300 K": -21, "600 K": -38, "900 K": -47}}, "undoped_conductivity_over_relaxation_time_1e18_per_ohm_m_s": {"300 K": 99, "600 K": 98, "900 K": 98}, "undoped_conductivity_over_relaxation_time_by_axis_1e18_per_ohm_m_s": {"a": {"300 K": 110, "600 K": 100, "900 K": 100}, "c": {"300 K": 82, "600 K": 85, "900 K": 90}}, "undoped_carriers_of_each_sign_per_cm3": {"300 K": 5.9e+20, "600 K": 6.1e+20, "900 K": 6.4e+20}, "fermi_level_below_the_valence_band_top_eV": {"300 K": [0.64, 0.64, 0.65, 0.83], "600 K": [0.64, 0.64, 0.66, 0.84], "900 K": [0.65, 0.65, 0.66, 0.84]}, "conductivity_mass_in_electron_masses": {"300 K": [0.47, 0.47, 0.48, 0.59], "600 K": [0.48, 0.48, 0.49, 0.61], "900 K": [0.5, 0.51, 0.51, 0.65]}, "seebeck_mass_in_electron_masses": {"300 K": [0.29, 0.29, 0.29, 0.36], "600 K": [0.3, 0.3, 0.31, 0.35], "900 K": [0.32, 0.32, 0.33, 0.37]}, "highest_power_factor_over_relaxation_time_1e10_W_per_m_K2_s": {"300 K": 0.026}, "doping_at_that_power_factor_per_cm3": {"300 K": 1e+21}, "seebeck_coefficient_at_that_power_factor_microvolt_per_K": {"300 K": 2}, "overlap_of_these_bands_eV": 0.81}, "structure": {"cell": {"a": 7.795, "c": 4.746}, "sites": [["Ca", "3f", 0.4253, 0, 0], ["Cd", "3g", 0.7493, 0, 0.5], ["Pb", "1a", 0, 0, 0], ["Pb", "2d", "1/3", "2/3", 0.5]], "relaxed_in": "r²SCAN", "starting_structure": "a calculated one from the Materials Project"}, "ground_state": {"method": "r²SCAN", "program": "dft", "energy_above_hull_meV_per_atom": 8, "magnetic_order": "none"}, "notes_on_the_results": {"notes": ["The undoped crystal's own electrons and holes change the coefficient by 10 μV/K or more up to 10²⁰ per cm³ at 300 K, up to 10²¹ at 600 K and up to 10²¹ at 900 K, and the second set's often at heavier doping and lower temperature too. Those values, of which some even have their sign reversed, hang on the overlap, and on giving electrons and holes the same relaxation time. r²SCAN can close a real gap. HSE06 gives these bands no gap.", "The bands have an overlap of 0.81 eV, against an overlap of 0.48 eV without spin–orbit coupling. A narrow gap or an overlap can change much with the method, and these results with it.", "Within 0.3 eV of their top, the valence bands have maxima at Γ (one valley).", "If the real crystal has a gap, even HSE06 may leave it too narrow or closed, since the structure was relaxed without one, which can move the bonds that set it.", "The undoped values hang on the overlap, and the coefficient above all on the assumption that electrons and holes have the same relaxation time.", "The highest power factor is sought among the dopings of 10¹⁷ to 10²¹ per cm³ that give the coefficient the carriers' own sign, and leave the Fermi level within 0.5 eV of the overlap. At 300 K it is still rising at one of those limits. At 600 and 900 K there is no such doping. At 300 K its coefficient is under 100 μV/K in size, so the carriers' own conduction of heat would leave a poor thermoelectric.", "The remaining notes are on the crystal's structure and ground state.", "The crystal lies 8 meV per atom above another structure of this formula, one from our own calculations in space group P6_3mc."]}, "run_times": {"this_property": ["r²SCAN+SOC single point with band energies, 4 runs (9 atoms, 243 k-points): from 32 s (bands at 25 k-points) to 2.5 min (bands at 254 k-points) on 16 vCPUs (Intel Xeon), summing to 6.7 min.", "BoltzTraP2, band interpolation and Boltzmann transport (9 atoms, 22 bands, 629 irreducible k-points): 21 s on 4 vCPUs (AMD EPYC).", "BoltzTraP2, band interpolation and search for valleys (9 atoms, 22 bands, 629 irreducible k-points): 13 s on 4 vCPUs (AMD EPYC).", "Together these used 1.8 vCPU-hours."]}}